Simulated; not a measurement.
{"material": "amorphous Si₂₉In₁₄Te₃₈Se₁₉", "nominal_atomic_percent": {"In": 14.0, "Se": 19.0, "Si": 29.0, "Te": 38.0}, "how_its_cells_were_made": "A learned potential (a NEP) cooled 6 melts of about 100 atoms (starting temperature 1200 K) at 0.7 K/ps, under 0.3 GPa, and another, PET-MAD, annealed them. VASP, in r²SCAN+rVV10 without spin, then relaxed each glass's atoms and volume at 0 K. The melts were cooled under a load, which was chosen to bring six trial glasses near their measured densities. So fast a quench leaves more disorder than a real glass has, and the composition may really crystallise or unmix.", "cell": "Number 6 of 6. One cell's values scatter about the glass's.", "atoms_in_the_cell": {"In": 14, "Se": 19, "Si": 29, "Te": 38}, "structure": {"method": "A learned potential's quench, last relaxed in r²SCAN+rVV10 by our DFT code.", "cubic_cell_side_angstrom": 14.786, "positions_angstrom": {"In": [[1.33, 1.39, 1.44], [5.97, 4.39, 4.01], [9.48, 2.88, 1.32], [12.25, 1.02, 12.79], [3.43, 6.85, 11.2], [5.15, 14.27, 1.82], [11.11, 13.6, 8.73], [1.04, 6.21, 3.93], [10.84, 2.2, 7.33], [1.95, 8.57, 7.82], [13.4, 9.08, 6.73], [5.07, 10.19, 3.43], [11.59, 1.41, 4.41], [8.03, 12.11, 2.7]], "Se": [[9.18, 1.91, 13.58], [6.9, 3.79, 1.07], [4.03, 13.11, 11.46], [9.3, 9.35, 12.31], [6.39, 1.12, 11.24], [0.16, 1.84, 13.63], [10.6, 5.33, 1.26], [7.55, 7.23, 14.48], [6.91, 13.97, 7.96], [9.21, 3.43, 4.09], [7.78, 12.55, 11.46], [13.86, 11.62, 2.05], [8.11, 9.78, 8.69], [10.33, 10.51, 2.22], [8.78, 7.47, 3.77], [9.24, 4.64, 10.63], [12.6, 7.81, 3.8], [13.32, 3.66, 9.36], [4.47, 2.27, 7.16]], "Si": [[14.05, 5.2, 7.77], [13.81, 13.22, 6.08], [11.69, 5.95, 4.91], [6.08, 8.87, 9.26], [1.23, 0.5, 12.23], [13.16, 11.22, 14.63], [7.52, 7.9, 12.29], [10.03, 5.43, 3.4], [0.79, 5.95, 14.35], [2.99, 14.17, 13.22], [4.41, 0.32, 10.34], [11.71, 12.57, 5.21], [0.25, 11.71, 13.19], [9.43, 4.05, 12.88], [10.56, 8.9, 3.93], [0.17, 8.22, 14.28], [8.95, 10.81, 10.56], [3.43, 8.04, 1.41], [7.36, 5.93, 10.91], [12.62, 7.01, 8.03], [0.71, 11.72, 6.73], [11.83, 12.25, 2.84], [7.68, 14.43, 10.08], [7.53, 4.97, 14.05], [2.61, 14.31, 5.07], [11.2, 14.03, 1.45], [13.18, 5.18, 11.13], [4.8, 0.15, 8.04], [3.91, 1.55, 5.02]], "Te": [[4.14, 1.17, 14.59], [4.96, 9.87, 0.63], [10.85, 10.25, 6.12], [2.91, 3.42, 3.71], [0.17, 14.7, 4.34], [4.44, 9.88, 7.71], [6.26, 6.41, 8.71], [6.14, 0.95, 4.01], [0.79, 5.05, 11.96], [5.76, 4.55, 12.24], [6.85, 12.67, 0.29], [5.49, 9.3, 11.7], [9.9, 0.86, 10.16], [2.42, 1.85, 10.45], [3.33, 6.13, 14.52], [4.18, 7.51, 3.79], [1.9, 12.63, 0.05], [14.67, 4.68, 1.45], [10.4, 6.38, 7.04], [12.43, 7.5, 10.46], [0.02, 10.46, 8.89], [0.96, 9.56, 5.25], [9.14, 14.75, 2.63], [7.11, 11.08, 5.03], [12.49, 8.78, 14.36], [14.54, 13.36, 11.33], [2.87, 13.29, 7.35], [3.27, 12.6, 3.28], [13.52, 4.25, 5.42], [11.19, 12.76, 14.02], [13.5, 0.04, 8.0], [1.15, 9.47, 12.3], [11.99, 4.46, 13.22], [11.36, 11.18, 10.04], [1.08, 8.93, 1.72], [12.31, 1.49, 1.37], [1.72, 5.75, 7.95], [9.73, 13.77, 6.25]]}}, "density": {"method": "The volume that VASP's r²SCAN+rVV10 gave after the learned potential's quench.", "known_error": "It was about 4% under the measured density in 32 chalcogenide glasses and films.", "g_per_cm3": 4.51}, "thermal_conductivity": {"method": "Calculated by the harmonic theory of Allen and Feldman, in r²SCAN+rVV10 without spin, by our plane-wave PAW DFT code. That relaxed the cell's atoms again at its volume, to 0.003 eV/Å, and found its force constants by perturbation theory, at 300 eV and Γ. They were interpolated to 4×4×4 wavevectors, with the long-ranged forces of the Born charges. A mode's diffusivity sums its couplings to the others by the heat flux, and we gave that sum's delta function a Gaussian's standard deviation of 0.36 meV, which is four spacings of the lower half of the modes. The modes have Bose–Einstein statistics, and the structure is frozen at every temperature. Anharmonicity, the long free paths of sound waves, any electrons' heat and a film's interfaces are left out.", "known_error": "It usually reads low, and it failed its check on changes. For about 35 chalcogenide glasses and films at room temperature, it gave a median of about 0.75 of the measured value, and 0.6 to 1.15 for eight in ten. Most bulk selenides read about 0.7, as did Ge₂Sb₂Te₅, the best-measured film, while one laboratory's films and two Te-rich glasses mostly read high. It followed the changes among bulk Ge–Ga–Se glasses, but among like tellurides it did worse than assuming none. Other temperatures are unchecked, and many such glasses soften or crystallise below 600 K.", "at_300_k_w_per_m_k": 0.128, "along_x_y_and_z_at_300_k_w_per_m_k": [0.136, 0.116, 0.131], "by_temperature_w_per_m_k": {"100 K": 0.116, "150 K": 0.122, "200 K": 0.125, "250 K": 0.127, "300 K": 0.128, "400 K": 0.129, "500 K": 0.129, "600 K": 0.13}}, "dielectric_response": {"method": "Perturbation theory in r²SCAN+rVV10 by our DFT code, on one shifted k-point, with the ions' part from the harmonic modes at Γ. One soft mode can dominate that part in a cell.", "known_error": "These weren't checked against measurements, and defect levels in a quenched cell's gap can inflate them. In 99 chalcogenide cells the electronic constant was a median 6% above that of a method in VASP, and the static one 9%. In this cell, the program warned that the k-points may be too few for this response.", "electronic_dielectric_constant": 9.51, "static_dielectric_constant": 15.8, "mean_born_charges_e": {"In": 2.37, "Se": -1.74, "Si": 1.7, "Te": -1.3}}, "run_times": ["r²SCAN+rVV10 relaxation, perturbation theory with a field and Allen–Feldman sums in our DFT code (100 atoms): 934 s on 16 vCPUs (AMD EPYC)."]}